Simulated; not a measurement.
{"formula": "ScCo6Al5", "space_group": "Cmmm", "property": "surface energy and work function", "of": {"face": "(0 0 1)", "termination": "half a plane of ScAl2, with 3 Co at 1.48 Å beneath it as cut"}, "method": {"name": "r²SCAN on a slab", "program": "dft", "known_error": "In our r²SCAN tests on four faces of Fe and Ni, work functions were 0.25 to 1.0 eV too low, and Fe's mean surface energy matched measurement; other magnets' are untested."}, "notes": ["The slab was started in the crystal's magnetic order, and no other was tried at the face.", "The surface stress is rough: in our test on one face of a metal, it went from 0.8 to 1.9 N/m with the mesh and the thickness.", "The moments are sizes, for each element's outermost atoms, however deep those lie. Each is within a sphere whose radius is about 0.4 of its atom's shortest bond, so a change in that bond at the face changes the value by that alone.", "The cut leaves half of one plane on each side, and a face that ends in a whole plane can have very different values.", "The cut breaks 31.9 Co–Al (2.47 to 2.55 Å), 15.9 Sc–Co (2.53 to 2.56 Å), 12.0 Al–Al (2.87 to 2.91 Å), 12.0 Co–Co (2.95 to 2.99 Å) and 12.0 Sc–Al (2.87 to 2.94 Å) bonds per nm², for the two new faces together.", "The slab is bare and stoichiometric. A learned potential (PET-OMat) chose its cut and starting positions, from which r²SCAN relaxed it. A reconstruction may have been missed, and no other thickness was tried.", "The remaining notes are on the crystal's structure and ground state.", "r²SCAN puts the magnetic metals Cr, Fe and Co too low in energy beside many of their compounds, so one that has been made can seem unstable, most of all where that element is among its competing phases.", "r²SCAN can give a metal moments that are too large, or that the real one lacks, and can choose the wrong order."], "caution": "Some of these results are doubtful; see the notes after them.", "values": {"surface_energy_J_per_m2": 2.75, "work_function_eV": 3.24, "tensile_surface_stress_averaged_over_directions_N_per_m": 3.0, "outer_atoms_move_out_from_slab_middle_A": {"Sc": 0.06, "Al": -0.19}, "moment_within_spheres_of_topmost_atoms_μB": {"Co": {"least": 0.07, "greatest": 1.49}}, "their_moment_within_spheres_in_the_crystal_μB": {"Co": 0.65}}, "structure": {"cell": {"a": 4.091, "b": 12.275, "c": 5.733}, "sites": [["Sc", "2a", 0, 0, 0], ["Co", "4l", 0, 0.5, 0.2609], ["Co", "8n", 0, 0.1702, 0.2572], ["Al", "2d", 0, 0, 0.5], ["Al", "4i", 0, 0.3314, 0], ["Al", "4j", 0, 0.3347, 0.5]], "relaxed_in": "r²SCAN", "starting_structure": "a calculated one from the Alexandria database", "slab": {"atoms": 48, "thickness_A": 11.5, "surface_cell": {"a": 6.42, "b": 8.18, "gamma": 107.1}}}, "ground_state": {"method": "r²SCAN", "program": "dft", "energy_above_hull_meV_per_atom": 21, "magnetic_order": "antiferromagnetic"}, "notes_on_the_results": {"notes": ["Another cut of this face, which the learned potential puts about as low or lower, wasn't calculated to the end or failed a check.", "The remaining notes are on the crystal's structure and ground state.", "In its magnetic order, a distortion strains the crystal by up to 1.4%, which is averaged out in the structure that is given."]}, "run_times": {"this_property": ["The learned potential PET-OMat, first guess at the structure, which DFT may not use (24 atoms): 7 s on 4 vCPUs (Intel Xeon).", "The learned potential PET-OMat, screening and relaxations of candidate slabs, 4 runs: from 32 s (at most 96 atoms, 1 face) to 6.6 min (at most 96 atoms, 9 faces) on 16 vCPUs, summing to 9.1 min.", "r²SCAN relaxation in a fixed cell, 5 runs (spin-polarised, cell with vacuum): from 4.1 min (48 atoms, 36 k-points, 4 steps) to 17 min (72 atoms, 25 k-points, 8 steps) on 16 vCPUs, summing to 58 min.", "r²SCAN single point, 8 runs (spin-polarised): from 2.0 min (24 atoms, 704 k-points) to 8.0 min (72 atoms, 49 k-points, cell with vacuum) on 16 vCPUs, summing to 40 min.", "Together these used 29 vCPU-hours.", "These runs were for 5 cuts of its faces together."]}}